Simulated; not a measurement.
{"formula": "MoI3", "space_group": "P6_3/mcm", "property": "magnetic ground state among collinear orders", "method": {"name": "r²SCAN+U+rVV10 (U = 2.7 eV on Mo)", "program": "dft", "known_error": "On oxides and halides with a U in our tests, it told rightly whether a magnet has a net moment or is an antiferromagnet in 158 of 184, missed measured ordered moments by 0.3 μB on average, and gave an order to 10 of 11 that really have none. Its competing phases and elements may have used any of our builds. Put on one zero, their energies agreed within 0.13 meV per atom in nine of ten, but about one magnetic run in fifty ended in another state."}, "notes": ["The moments are spins alone, and a site's is that within a sphere whose radius is about 0.4 of its atom's shortest bond. That holds only a third to three quarters of a 4d or 5d ion's spin.", "The values with spin–orbit coupling rest on a further run, with no atom moved and the spins started along c. All the others leave it out."], "caution": "Some of these results are doubtful; see the notes after them.", "structure": {"cell": {"a": 7.135, "c": 6.811}, "sites": [["Mo", "2b", 0, 0, 0], ["I", "6g", 0.3168, 0, 0.25]], "relaxed_in": "r²SCAN+U+rVV10 (U = 2.7 eV on Mo)", "starting_structure": "a calculated one from the Open Quantum Materials Database"}, "values": {"magnetic_order": "antiferromagnetic", "kind_of_order_is_decided_in_this_method": true, "net_moment_μB_per_formula_unit": 0.0, "site_moments_μB": {"Mo": [2.47, -2.47]}, "with_spin_orbit": {"sizes_of_spin_moments_μB": {"Mo": 2.47}}, "without_it_on_the_same_k_points": {"sizes_of_spin_moments_μB": {"Mo": 2.47}}, "list_of_orders": [{"order": "the ground state's order (spins opposed in all of the Mo–Mo pairs at 3.50 Å, none at 7.00 Å and none at 7.11 Å)", "energy_meV_per_magnetic_atom": -77}, {"order": "spins opposed in all of the Mo–Mo pairs at 3.50 Å, none at 7.00 Å and 1/3 at 7.11 Å", "energy_meV_per_magnetic_atom": -76}, {"order": "spins opposed in all of the Mo–Mo pairs at 3.50 Å, none at 7.00 Å and 2/3 at 7.11 Å", "energy_meV_per_magnetic_atom": -76}, {"order": "spins opposed in half of the Mo–Mo pairs at 3.50 Å, all at 7.00 Å and none at 7.11 Å", "energy_meV_per_magnetic_atom": -39}, {"order": "parallel spins", "energy_meV_per_magnetic_atom": 0}]}, "ground_state": {"method": "r²SCAN+U+rVV10", "program": "dft", "energy_above_hull_meV_per_atom": 26}, "notes_on_the_results": {"notes": ["By their coarse meshes of k-points, the list's energies can be several meV off.", "The crystal's relaxation began in space group Pmmn with 16 atoms in the primitive cell, and ended within 0.03 Å of the higher symmetry of space group P6_3/mcm.", "The crystal lies 26 meV per atom above another structure of this formula, one built by analogy with a form of CrI₃, in space group P3_112.", "Spins are opposed in all of the Mo–Mo pairs at 3.41 Å. The spins form alternating (001) layers, 3.4 Å apart.", "This is the lowest state found from 14 collinear starts. The list's distances and energies, per Mo, are from rougher runs with fewer k-points, on the structure relaxed from parallel spins. With the two compared states relaxed and with the full k-points, this state lies 92 meV per Mo below parallel spins. The list leaves out further states, from −38 up.", "A U works against bonds between atoms of Mo or W, and favours moments in their place. In our tests the U stretched the Mo–Mo pairs of four halides 0.6 to 0.7 Å beyond their measured lengths, which r²SCAN alone missed by 0.2 to 0.3. It stretched two other crystals' by 0.2, and left several as they were. In this crystal, atoms of Mo or W have moments, and their polyhedra share edges or faces. Not all such neighbours really bond. But if these do, their moments, their couplings and the gap may be false, and a form with shorter bonds may be more stable.", "The gap in r²SCAN+U+rVV10 may be too narrow, but a U on Mo or W can also open a gap in a crystal that is really a metal."]}}